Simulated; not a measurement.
{"formula": "EuSb2O6", "space_group": "P-31m", "property": "magnetic ground state among collinear orders", "method": {"name": "r²SCAN", "program": "dft", "known_error": "On compounds whose moments are Eu's in our tests, it told rightly whether a magnet has a net moment or is an antiferromagnet in 40 of 65, gave a net moment to 25 of the 51 antiferromagnets, and gave moments to all 6 that have no magnetic order. Its competing phases and elements may have used any of our builds. Put on one zero, their energies agreed within 0.13 meV per atom in nine of ten, but about one magnetic run in fifty ended in another state."}, "notes": ["The moments are spins alone, and a site's is that within a sphere whose radius is about 0.4 of its atom's shortest bond.", "The values with spin–orbit coupling rest on a further run, with no atom moved and the spins started along c. All the others leave it out.", "r²SCAN can make the volume of a compound of divalent Eu 5% too small.", "Going by its formulas, the lowest mixture of competing phases holds more trivalent Eu than the crystal does. r²SCAN binds that ion too weakly, and so puts the crystal too low against that mixture, by up to about 70 meV per atom.", "r²SCAN can choose the wrong magnetic order in a metal."], "caution": "Some of these results are doubtful; see the notes after them.", "values": {"magnetic_order": "antiferromagnetic", "kind_of_order_is_decided_in_this_method": false, "net_moment_μB_per_formula_unit": 0.0, "site_moments_μB": {"Eu": [6.63, -6.63]}, "with_spin_orbit": {"sizes_of_spin_moments_μB": {"Eu": 6.6}}, "without_it_on_the_same_k_points": {"sizes_of_spin_moments_μB": {"Eu": 6.63}}, "list_of_orders": [{"order": "the ground state's order (spins opposed in half of the Eu–Eu pairs at 5.28 Å and 2/3 at 5.32 Å)", "energy_meV_per_magnetic_atom": -8.0}, {"order": "spins opposed in all of the Eu–Eu pairs at 5.28 Å and 2/3 at 5.32 Å", "energy_meV_per_magnetic_atom": -7.4}, {"order": "spins opposed in none of the Eu–Eu pairs at 5.28 Å and 2/3 at 5.32 Å", "energy_meV_per_magnetic_atom": -7.1}, {"order": "spins opposed in all of the Eu–Eu pairs at 5.28 Å and none at 5.32 Å", "energy_meV_per_magnetic_atom": -5.3}, {"order": "parallel spins", "energy_meV_per_magnetic_atom": 0}]}, "structure": {"cell": {"a": 5.321, "c": 5.282}, "sites": [["Eu", "1a", 0, 0, 0], ["Sb", "2d", "1/3", "2/3", 0.5], ["O", "6k", 0.3743, 0, 0.2908]], "relaxed_in": "r²SCAN", "starting_structure": "a calculated one from the Open Quantum Materials Database"}, "ground_state": {"method": "r²SCAN", "program": "dft", "energy_above_hull_meV_per_atom": 0}, "notes_on_the_results": {"notes": ["By their coarse meshes of k-points, the list's energies can be several meV off.", "The magnetic order is undecided, since the lowest states are too close to rank with confidence. One of them has a net moment of 6.9 μB per formula unit, and the values are for another. Spins are opposed in half of the Eu–Eu pairs at 5.28 Å and in 2/3 at 5.32 Å. The spins form (1 1 −1) layers 2.4 Å apart, two up and two down.", "This is the lowest state found from seven collinear starts. The list's distances and energies, per Eu, are from rougher runs with fewer k-points, on the structure relaxed from parallel spins. With the full k-points, and relaxed only where that promised a gain, this state lies 1.2 meV per Eu below parallel spins. Relaxing this order promised next to no gain, so its structure is the one to which the parallel start relaxed.", "r²SCAN puts europium's filled 4f states too high, which often closes a gap. In that functional the crystal's electrons nearly fill whole bands, so the real one may well be a semiconductor.", "Spin–orbit coupling takes the ground state's density of states at the Fermi level from 0.36 to 0.89 per eV per atom. So large a change may come from a sharp peak, and is then unreliable."]}}